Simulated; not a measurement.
{"step": "HBr* → Br* + H*", "face": "NbSi₂(10-12)", "about": "Part of a network of reactions for the thermal atomic layer deposition of NbSi2 on itself. The slab was cut from the crystal at rev-vdW-DF2's lattice (a = 4.810, c = 6.607 Å), and is 7.6 Å thick, with its lowest 52% of atoms held and Si outermost. In rev-vdW-DF2 it had the lowest surface energy, by only 1 to 3%, of 24 endings of 6 low-index faces that aren't polar, each in its smallest cell, at chemical potentials midway between those of the film's equilibria with its two neighbouring solids. In rev-vdW-DF2's tests of this slab with Cl, CO and an adatom, a finer k-mesh than the energies' moved an energy of adsorption by up to 0.006 eV (0.5%), a wider cell (where the site was the same) by 0.01 eV (1.0%), and more held layers by 0.03 eV (2.5%), where the percentages are of those energies' mean size.", "method": "Plane-wave PAW DFT in our DFT code. rev-vdW-DF2 made the structures and vibrations, from starts that learned potentials proposed, and r²SCAN+rVV10, optB88-vdW and RPBE are single points on those structures. optB88-vdW is close kin to rev-vdW-DF2, so their agreement shows little, and RPBE has no dispersion, so it binds large fragments too weakly. A star marks what is adsorbed. Each fragment is alone in its cell on a clean face, where a film that grows is crowded and rough. Energies are electronic, with no zero-point energy unless they say so. The slab is Nb27Si60, with its lowest 45 atoms held, in a cell of 1.53 nm² by 25 Å, with a dipole correction. Its k-mesh is 2×2 shifted for structures and 3×3 shifted for energies, which are extrapolated from a Gaussian smearing of 0.2 eV. Each energy had a search for lower electronic states. rev-vdW-DF2's also tested for a magnet, and the other methods have spin only where it found one. Wavenumbers are with the slab held still, so by the reduced mass the stretch of a bond to one of its atoms is too low, by up to about half where that atom is much the lighter. Reactants and products are each at their lowest found, and apart, from runs that aren't among those timed here. Free molecules and solids were relaxed in rev-vdW-DF2 too, in cells and meshes of their own, and each method has one cutoff for them and the slab. Atoms count as bonded within 1.22 times the sum of their covalent radii plus 0.1 Å, and hollows of different stacking aren't told apart.", "search": "The learned potential PET-MAD began 18 scans and 40 guesses with the bonds half made, and refined the lowest, which it also tried at 24 other places. Another learned potential climbed from 32 copies of the lowest tops. DFT tried 4 of the lowest paths, and a lower one may exist. Moves between sites and conformers are taken to be faster than the step. One calculator jumped between all these structures, which is the likely cause of any warning on its trajectory's energy.", "known_errors": ["Against 15 barriers of small molecules on Ru, Rh, Ir and NiAl, derived from measurements (three are those of functionals that match molecular beams, one of them RPBE), the mean absolute error was 0.41 eV (46% of the mean size) in rev-vdW-DF2, 0.50 (55%) in r²SCAN+rVV10, 0.35 (39%) in optB88-vdW and 0.16 (18%) in RPBE. On average rev-vdW-DF2 put the 7 from the gas 0.56 eV (77%) too low, the 5 splittings on the surface 0.29 eV (31%) too low and the 3 recombinations 0.28 eV (22%) too high. In rev-vdW-DF2, 29 differences between them of over 0.2 eV (0.87 on average) were 58% off, and 86% had the right sign. So rev-vdW-DF2 missed our pass mark (0.2 eV and 25%, with differences under 50% off and 85% right in sign). RPBE met it. Trends between faces are barely tested. No measured case had a halogen, a precursor or a large ligand, or was on Mo or a silicide.", "A random 162 steps were searched again on PET-MAD alone, about three times as hard and from another seed. In rev-vdW-DF2 its top was over 0.1 eV lower (about 14% of a typical barrier) in 24, and that much higher in 11. Only 10 of the lower ones were converged saddles that lead to the products, and those were at most 0.5 eV lower.", "As a test of the program alone, VASP made r²SCAN+rVV10 single points on the same structures for 1099 steps of smaller fragments without spin. Its barriers differed from our DFT code's by a mean 0.004 eV (0.6% of their mean size), and by at most 0.03."], "outcome": "The top is a saddle that was converged on DFT's forces, with a negative curvature along its mode. DFT relaxations from its two sides gave the structures before and after it. Those could stop at 0.05 eV/Å, so either may be a shelf and no true minimum. The saddle's mode hardly changes the reacting Br–H distance, so it's mainly another motion, such as a turn, a slide or an approach to the slab.", "top_above_the_reactants_eV": {"rev-vdW-DF2": 0.1, "r²SCAN+rVV10": 0.09, "optB88-vdW": 0.11, "RPBE": 0.13, "range": "0.04 eV, 37% of their mean size (0.02 eV without RPBE)"}, "top_above_the_free_molecule_eV": {"rev-vdW-DF2": -0.17, "r²SCAN+rVV10": -0.19, "optB88-vdW": -0.18, "RPBE": 0.17, "range": "0.36 eV, 203% of their mean size (0.02 eV without RPBE)", "signs": "differ, but only by RPBE's"}, "reaction_energy_eV": {"rev-vdW-DF2": -1.76, "r²SCAN+rVV10": -1.94, "optB88-vdW": -1.72, "RPBE": -1.49, "range": "0.45 eV, 26% of their mean size (0.22 eV without RPBE)", "signs": "agree"}, "rates": {"about": "By transition-state theory, at kT/h over the highest in free energy of the top and the two sides, with no tunnelling, diffusion or count of equivalent paths. Where two fragments meet, a constant is per site, and is to be multiplied by both coverages. The adsorbate's atoms vibrate harmonically on a rigid slab, with imaginary modes and those under 50 cm⁻¹ raised to that, which understates the entropy of what is loosely bound.", "°C": [200, 300, 400], "forward": {"rev-vdW-DF2_zero_point_change_to_the_top_eV": -0.03, "rev-vdW-DF2_prefactor_over_the_top_at_300_°C_per_s": "1.9e+12", "log10_rate_constant_per_s": {"rev-vdW-DF2": [11.6, 11.7, 11.8], "r²SCAN+rVV10": [11.7, 11.8, 11.9], "optB88-vdW": [11.4, 11.6, 11.7], "RPBE": [11.2, 11.4, 11.6], "range": [0.5, 0.4, 0.3], "range_without_RPBE": [0.3, 0.2, 0.2]}}, "backward": {"rev-vdW-DF2_zero_point_change_to_the_top_eV": -0.06, "rev-vdW-DF2_prefactor_over_the_top_at_300_°C_per_s": "2.6e+13", "log10_rate_constant_per_s": {"rev-vdW-DF2": [-5.9, -2.4, 0.0], "r²SCAN+rVV10": [-7.7, -3.9, -1.3], "optB88-vdW": [-5.6, -2.2, 0.2], "RPBE": [-3.4, -0.4, 1.7], "range": [4.3, 3.5, 3.0], "range_without_RPBE": [2.1, 1.7, 1.5]}}, "from_the_gas": {"about": "Of an ideal gas that is trapped at every collision, and then either leaves or takes this step, on 15 sites a nm².", "collisions_per_site_and_s_at_10_Pa": [9000.0, 8200.0, 7500.0], "log10_chance_per_collision": {"rev-vdW-DF2": [-0.5, -0.7, -0.8], "r²SCAN+rVV10": [-0.4, -0.5, -0.6], "optB88-vdW": [-0.4, -0.6, -0.7], "RPBE": [-3.9, -3.5, -3.2], "range": [3.5, 3.0, 2.6], "range_without_RPBE": [0.1, 0.2, 0.2]}}}, "in_rev-vdW-DF2": {"apart": {"HBr*": "no bond to the slab", "Br*": "Br to 1 Nb and 1 Si", "H*": "H to 1 Nb and 1 Si"}, "along_the_path": {"before": {"eV_against_the_top_on_the_structures_mesh": -0.01, "parting_Br1–H2_Å": 1.46, "bonded": "no bond to the slab"}, "top": {"eV_against_the_top_on_the_structures_mesh": 0.0, "parting_Br1–H2_Å": 1.5, "bonded": "no bond to the slab"}, "after": {"eV_against_the_top_on_the_structures_mesh": -1.46, "parting_Br1–H2_Å": 2.9, "bonded": "Br to 1 Nb and 1 Si; H to 1 Nb and 1 Si"}}, "at_the_top": {"bonds_to_the_slab_Å": "none, and the nearest contact is 2.20 Å", "own_bonds_Å": {"Br1–H2": 1.5}, "bader_charge_e": -0.12, "bader_charges_e": {"Br1": -0.22, "H2": 0.1}, "work_function_eV": {"clean": 4.98, "with_it": 5.04}, "largest_move_of_a_slab_atom_Å": 0.06, "wavenumbers_cm-1": "8i 20 49 214 287 1734", "structure_Å": "Br1 0.00 0.00 2.72; H2 0.36 0.97 1.63"}}, "notes": ["No barrier was sought between the gas and its adsorbed state."], "run_times": ["a search for a fragment's poses with the learned potential PET-MAD (89 atoms): 99 s on 16 vCPUs (AMD EPYC).", "a search for a step's saddles with the learned potential PET-MAD (89 atoms): 1,191 s on 16 vCPUs (AMD EPYC).", "rev-vdW-DF2 search for a saddle and its ends in our DFT code, with the learned potential PET-MAD choosing the steps, 2 runs (89 atoms): 731 to 2,156 s each on 16 vCPUs (AMD EPYC, Intel Xeon).", "rev-vdW-DF2 relaxation of a slab in our DFT code (87 atoms): 33 s on 16 vCPUs (AMD EPYC).", "rev-vdW-DF2 single point on a slab in our DFT code, with a search for lower electronic states, 3 runs (87 to 89 atoms): 16 to 287 s each on 16 vCPUs (AMD EPYC, Intel Xeon).", "r²SCAN+rVV10 single point on a slab in our DFT code, with a search for lower electronic states, 2 runs (87 to 89 atoms): 89 to 117 s each on 16 vCPUs (AMD EPYC).", "optB88-vdW single point on a slab in our DFT code, with a search for lower electronic states, 2 runs (87 to 89 atoms): 40 to 48 s each on 16 vCPUs (AMD EPYC).", "RPBE single point on a slab in our DFT code, with a search for lower electronic states, 2 runs (87 to 89 atoms): 24 to 27 s each on 16 vCPUs (AMD EPYC).", "searches for saddles and their ends with a learned potential, and not DFT (89 atoms): 17 s on one shared H100.", "rev-vdW-DF2 force constants of an adsorbate by finite differences in our DFT code (89 atoms): 257 s on 16 vCPUs (Intel Xeon)."]}